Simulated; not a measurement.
{"series": "on bare TiN(100): M(C₅H₅)(NMe₂)₃ dissociates at its bond to NMe₂", "what_changes": "the central atom M", "about": "These values are gathered from the members' own records, and the series may have further members that aren't given here. A pair of members is compared in the methods that have both. The methods disagree on it if two put it in opposite orders, each by more than any stated margin, and it's otherwise too close to tell if one is within that margin. Signs are counted likewise. A percentage is null where the mean size is within the margin. Agreement between methods doesn't show that they're right.", "quantities": [{"quantity": "the barrier from the lowest earlier minimum on the surface to the saddle, in eV", "methods_and_checks": ["Plane-wave PAW DFT on slabs in the DFT code, with no zero-point terms. A learned potential proposed the structures, r²SCAN+rVV10 converged them, and any other method is a single point on those. This sort of step missed our check against measurements. Against 10 barriers from the gas to the dissociation of H₂, CH₄ and NH₃ on elemental metals, derived from experiments, r²SCAN+rVV10 was off by 0.34 eV on average (55% of their mean size), and too low in 9. Of 24 differences over 0.3 eV between those cases, r²SCAN+rVV10 had the right sign in 24, and was off by 0.26 eV (35%) on average. Most of the references are for a rigid face, where ours relaxes. That of H₂ on Ru is on the way in from the gas, where ours is a later saddle. No precursor was checked. RPBE has no dispersion term, so can put a state that dispersion binds, as it does a large adsorbed molecule, far too high. The methods' agreement is therefore also counted without it."], "members": [{"member": "Hf", "note": "Its own record lists a doubt. The program warned of one of its states in rev-vdW-DF2 and RPBE.", "r²SCAN+rVV10": 0.88, "rev-vdW-DF2": 0.82, "RPBE": 0.67}, {"member": "Zr", "note": "Its own record lists a doubt. The program warned of one of its states in rev-vdW-DF2 and RPBE.", "r²SCAN+rVV10": 0.81, "rev-vdW-DF2": 0.81, "RPBE": 0.85}], "agreement": {"margin": 0.03, "all methods but RPBE": {"on_each_member's_sign": {"agree": 2, "disagree": 0}, "on_each_pair's_order": {"agree": 0, "disagree": 0, "too_close_to_tell": 1}}, "all methods": {"on_each_member's_sign": {"agree": 2, "disagree": 0}, "on_each_pair's_order": {"agree": 0, "disagree": 1}}, "rev-vdW-DF2 against r²SCAN+rVV10": {"on_each_member's_sign": {"agree": 2, "disagree": 0}, "on_each_pair's_order": {"agree": 0, "disagree": 0, "too_close_to_tell": 1}, "mean_difference": -0.03, "mean_absolute_difference_as_percent_of_the_mean_size": 3.6, "mean_absolute_difference_in_changes_between_members_as_percent_of_their_mean_size": 85.7}, "RPBE against r²SCAN+rVV10": {"on_each_member's_sign": {"agree": 2, "disagree": 0}, "on_each_pair's_order": {"agree": 0, "disagree": 1}, "mean_difference": -0.085, "mean_absolute_difference_as_percent_of_the_mean_size": 14.8, "mean_absolute_difference_in_changes_between_members_as_percent_of_their_mean_size": 357.1}}}, {"quantity": "the largest rise on the whole way from the reactants to the products, any desorption included, in eV", "methods_and_checks": ["Plane-wave PAW DFT on slabs in the DFT code, with no zero-point terms. A learned potential proposed the structures, r²SCAN+rVV10 converged them, and any other method is a single point on those. This sort of step missed our check against measurements. Against 10 barriers from the gas to the dissociation of H₂, CH₄ and NH₃ on elemental metals, derived from experiments, r²SCAN+rVV10 was off by 0.34 eV on average (55% of their mean size), and too low in 9. Of 24 differences over 0.3 eV between those cases, r²SCAN+rVV10 had the right sign in 24, and was off by 0.26 eV (35%) on average. Most of the references are for a rigid face, where ours relaxes. That of H₂ on Ru is on the way in from the gas, where ours is a later saddle. No precursor was checked. RPBE has no dispersion term, so can put a state that dispersion binds, as it does a large adsorbed molecule, far too high. The methods' agreement is therefore also counted without it."], "members": [{"member": "Hf", "note": "Its own record lists a doubt. The program warned of one of its states in rev-vdW-DF2 and RPBE.", "r²SCAN+rVV10": 0.88, "rev-vdW-DF2": 0.82, "RPBE": 2.35}, {"member": "Zr", "note": "Its own record lists a doubt. The program warned of one of its states in rev-vdW-DF2 and RPBE.", "r²SCAN+rVV10": 0.81, "rev-vdW-DF2": 0.81, "RPBE": 2.29}], "agreement": {"margin": 0.03, "all methods but RPBE": {"on_each_member's_sign": {"agree": 2, "disagree": 0}, "on_each_pair's_order": {"agree": 0, "disagree": 0, "too_close_to_tell": 1}}, "all methods": {"on_each_member's_sign": {"agree": 2, "disagree": 0}, "on_each_pair's_order": {"agree": 0, "disagree": 0, "too_close_to_tell": 1}}, "rev-vdW-DF2 against r²SCAN+rVV10": {"on_each_member's_sign": {"agree": 2, "disagree": 0}, "on_each_pair's_order": {"agree": 0, "disagree": 0, "too_close_to_tell": 1}, "mean_difference": -0.03, "mean_absolute_difference_as_percent_of_the_mean_size": 3.6, "mean_absolute_difference_in_changes_between_members_as_percent_of_their_mean_size": 85.7}, "RPBE against r²SCAN+rVV10": {"on_each_member's_sign": {"agree": 2, "disagree": 0}, "on_each_pair's_order": {"agree": 1, "disagree": 0}, "mean_difference": 1.48, "mean_absolute_difference_as_percent_of_the_mean_size": 174.6, "mean_absolute_difference_in_changes_between_members_as_percent_of_their_mean_size": 14.3}}}, {"quantity": "the saddle's energy from the gas, in eV", "methods_and_checks": ["Plane-wave PAW DFT on slabs in the DFT code, with no zero-point terms. A learned potential proposed the structures, r²SCAN+rVV10 converged them, and any other method is a single point on those. This sort of step missed our check against measurements. Against 10 barriers from the gas to the dissociation of H₂, CH₄ and NH₃ on elemental metals, derived from experiments, r²SCAN+rVV10 was off by 0.34 eV on average (55% of their mean size), and too low in 9. Of 24 differences over 0.3 eV between those cases, r²SCAN+rVV10 had the right sign in 24, and was off by 0.26 eV (35%) on average. Most of the references are for a rigid face, where ours relaxes. That of H₂ on Ru is on the way in from the gas, where ours is a later saddle. No precursor was checked. RPBE has no dispersion term, so can put a state that dispersion binds, as it does a large adsorbed molecule, far too high. The methods' agreement is therefore also counted without it."], "members": [{"member": "Hf", "note": "Its own record lists a doubt. The program warned of one of its states in rev-vdW-DF2 and RPBE.", "r²SCAN+rVV10": -1.25, "rev-vdW-DF2": -0.84, "RPBE": 2.35}, {"member": "Zr", "note": "Its own record lists a doubt. The program warned of one of its states in rev-vdW-DF2 and RPBE.", "r²SCAN+rVV10": -1.64, "rev-vdW-DF2": -1.13, "RPBE": 2.29}], "agreement": {"margin": 0.03, "all methods but RPBE": {"on_each_member's_sign": {"agree": 2, "disagree": 0}, "on_each_pair's_order": {"agree": 1, "disagree": 0}}, "all methods": {"on_each_member's_sign": {"agree": 0, "disagree": 2}, "on_each_pair's_order": {"agree": 1, "disagree": 0}}, "rev-vdW-DF2 against r²SCAN+rVV10": {"on_each_member's_sign": {"agree": 2, "disagree": 0}, "on_each_pair's_order": {"agree": 1, "disagree": 0}, "mean_difference": 0.46, "mean_absolute_difference_as_percent_of_the_mean_size": 31.8, "mean_absolute_difference_in_changes_between_members_as_percent_of_their_mean_size": 25.6}, "RPBE against r²SCAN+rVV10": {"on_each_member's_sign": {"agree": 0, "disagree": 2}, "on_each_pair's_order": {"agree": 1, "disagree": 0}, "mean_difference": 3.76, "mean_absolute_difference_as_percent_of_the_mean_size": 260.6, "mean_absolute_difference_in_changes_between_members_as_percent_of_their_mean_size": 84.6}}}, {"quantity": "the adsorption energy, in eV", "methods_and_checks": ["Plane-wave PAW DFT on slabs in the DFT code, with no zero-point terms. A learned potential proposed the structures, r²SCAN+rVV10 converged them, and any other method is a single point on those. This sort of step missed our check against measurements. Against 10 barriers from the gas to the dissociation of H₂, CH₄ and NH₃ on elemental metals, derived from experiments, r²SCAN+rVV10 was off by 0.34 eV on average (55% of their mean size), and too low in 9. Of 24 differences over 0.3 eV between those cases, r²SCAN+rVV10 had the right sign in 24, and was off by 0.26 eV (35%) on average. Most of the references are for a rigid face, where ours relaxes. That of H₂ on Ru is on the way in from the gas, where ours is a later saddle. No precursor was checked. RPBE has no dispersion term, so can put a state that dispersion binds, as it does a large adsorbed molecule, far too high. The methods' agreement is therefore also counted without it."], "members": [{"member": "Hf", "note": "Its own record lists a doubt. The program warned of one of its states in rev-vdW-DF2 and RPBE.", "r²SCAN+rVV10": -2.13, "rev-vdW-DF2": -1.65, "RPBE": 1.68}, {"member": "Zr", "note": "Its own record lists a doubt. The program warned of one of its states in rev-vdW-DF2 and RPBE.", "r²SCAN+rVV10": -2.45, "rev-vdW-DF2": -1.95, "RPBE": 1.44}], "agreement": {"margin": 0.03, "all methods but RPBE": {"on_each_member's_sign": {"agree": 2, "disagree": 0}, "on_each_pair's_order": {"agree": 1, "disagree": 0}}, "all methods": {"on_each_member's_sign": {"agree": 0, "disagree": 2}, "on_each_pair's_order": {"agree": 1, "disagree": 0}}, "rev-vdW-DF2 against r²SCAN+rVV10": {"on_each_member's_sign": {"agree": 2, "disagree": 0}, "on_each_pair's_order": {"agree": 1, "disagree": 0}, "mean_difference": 0.49, "mean_absolute_difference_as_percent_of_the_mean_size": 21.4, "mean_absolute_difference_in_changes_between_members_as_percent_of_their_mean_size": 6.3}, "RPBE against r²SCAN+rVV10": {"on_each_member's_sign": {"agree": 0, "disagree": 2}, "on_each_pair's_order": {"agree": 1, "disagree": 0}, "mean_difference": 3.85, "mean_absolute_difference_as_percent_of_the_mean_size": 168.1, "mean_absolute_difference_in_changes_between_members_as_percent_of_their_mean_size": 25.0}}}, {"quantity": "the reaction energy, in eV", "methods_and_checks": ["Plane-wave PAW DFT on slabs in the DFT code, with no zero-point terms. A learned potential proposed the structures, r²SCAN+rVV10 converged them, and any other method is a single point on those. This sort of step missed our check against measurements. Against 10 barriers from the gas to the dissociation of H₂, CH₄ and NH₃ on elemental metals, derived from experiments, r²SCAN+rVV10 was off by 0.34 eV on average (55% of their mean size), and too low in 9. Of 24 differences over 0.3 eV between those cases, r²SCAN+rVV10 had the right sign in 24, and was off by 0.26 eV (35%) on average. Most of the references are for a rigid face, where ours relaxes. That of H₂ on Ru is on the way in from the gas, where ours is a later saddle. No precursor was checked. RPBE has no dispersion term, so can put a state that dispersion binds, as it does a large adsorbed molecule, far too high. The methods' agreement is therefore also counted without it."], "members": [{"member": "Hf", "note": "Its own record lists a doubt. The program warned of one of its states in rev-vdW-DF2 and RPBE.", "r²SCAN+rVV10": -2.75, "rev-vdW-DF2": -2.26, "RPBE": 1.07}, {"member": "Zr", "note": "Its own record lists a doubt. The program warned of one of its states in rev-vdW-DF2 and RPBE.", "r²SCAN+rVV10": -2.97, "rev-vdW-DF2": -2.47, "RPBE": 0.85}], "agreement": {"margin": 0.03, "all methods but RPBE": {"on_each_member's_sign": {"agree": 2, "disagree": 0}, "on_each_pair's_order": {"agree": 1, "disagree": 0}}, "all methods": {"on_each_member's_sign": {"agree": 0, "disagree": 2}, "on_each_pair's_order": {"agree": 1, "disagree": 0}}, "rev-vdW-DF2 against r²SCAN+rVV10": {"on_each_member's_sign": {"agree": 2, "disagree": 0}, "on_each_pair's_order": {"agree": 1, "disagree": 0}, "mean_difference": 0.495, "mean_absolute_difference_as_percent_of_the_mean_size": 17.3, "mean_absolute_difference_in_changes_between_members_as_percent_of_their_mean_size": 4.5}, "RPBE against r²SCAN+rVV10": {"on_each_member's_sign": {"agree": 0, "disagree": 2}, "on_each_pair's_order": {"agree": 1, "disagree": 0}, "mean_difference": 3.82, "mean_absolute_difference_as_percent_of_the_mean_size": 133.6, "mean_absolute_difference_in_changes_between_members_as_percent_of_their_mean_size": 0.0}}}]}